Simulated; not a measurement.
{"formula": "CrFeRu2", "space_group": "Amm2", "property": "Bader charges", "method": {"name": "r²SCAN, with Bader's analysis of the density", "program": "our DFT code", "known_error": "In our tests on over 100 crystals, our DFT code's and VASP's mean charges of an element differed by 0.01 e in the median, and by about 0.3 e at most, in perchlorates, where our DFT code's match a calculation with all the electrons."}, "notes": ["A Bader charge is not an oxidation state: in a salt it's usually smaller, and in an alloy it also counts how the atoms share the space.", "Our own script averages the atoms' charges, and gives any maximum of the density on a bond between two like atoms of a non-metal or metalloid to those atoms.", "Electrons between the atoms, as in an electride, count as an atom's unless the density has a maximum there.", "The remaining notes are on the crystal's structure and ground state.", "r²SCAN puts the magnetic metals Cr, Fe and Co too low in energy beside many of their compounds, so one that has been made can seem unstable, most of all where that element is among its competing phases.", "r²SCAN can give a metal moments that are too large, or that the real one lacks, and can choose the wrong order."], "caution": "The crystal's structure or ground state is in some doubt; see the notes after the results.", "structure": {"cell": {"a": 4.035, "b": 2.648, "c": 9.687}, "sites": [["Cr", "2a", 0, 0, 0], ["Fe", "2b", 0.5, 0, 0.1297], ["Ru", "2a", 0, 0, 0.7432], ["Ru", "2b", 0.5, 0, 0.3894]], "relaxed_in": "r²SCAN", "starting_structure": "a calculated one from the Alexandria database"}, "values": {"mean_charges_e": {"Cr": 0.68, "Fe": 0.23, "Ru": -0.46}, "mean_basin_volumes_Å3": {"Cr": 10.0, "Fe": 10.8, "Ru": 15.4}}, "ground_state": {"method": "r²SCAN", "program": "our DFT code", "energy_above_hull_meV_per_atom": 166, "magnetic_order": "antiferromagnetic"}, "notes_on_the_results": {"notes": ["The remaining notes are on the crystal's structure and ground state.", "Another structure of this formula, one built by analogy in space group Fm-3m, lies 57 meV per atom below the crystal.", "In its magnetic order, a distortion strains the crystal by up to 0.7% and shifts atoms by up to 0.02 Å, which is averaged out in the structure that is given."]}, "run_times": {"this_property": ["Our DFT code, r²SCAN single point with Bader charges (8 atoms, 864 k-points, spin-polarised): 53 s on 16 vCPUs (Intel Xeon)."]}}